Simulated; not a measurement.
{"defect": "interstitial Ag", "place": "2.3 Å into the amorphous Al₂O₃ from interface 1, amorphous In₃GaZn₂O₈ under amorphous Al₂O₃", "stack": "amorphous Al₂O₃ on amorphous In₃GaZn₂O₈", "series": ["an interstitial at one place by the interface (at atom O134) in a stack of amorphous Al₂O₃ on amorphous In₃GaZn₂O₈, by its element"], "model": "The clean cell has 270 atoms and is 11.0 × 11.0 Å in the plane. It repeats 15 Å of amorphous In₃GaZn₂O₈ and 12 Å of amorphous Al₂O₃, with no vacuum. The periodic stack has 15 Å of amorphous In₃GaZn₂O₈ and 12 Å of amorphous Al₂O₃, with two abrupt interfaces and no hydrogen. Both glasses were melted and quenched together, with walls to keep their cations from mixing, on the learned potential NEP89, and then annealed on the learned potential PET-MAD, while a restraint kept the layers from polarising along the normal. This one was chosen from 8 that r²SCAN relaxed, by their energies, gaps, built-in fields and odd coordinations. It was quenched as InGaZnO₄, and In then replaced half of the Ga, evenly in depth and on the sites with more neighbours. r²SCAN aged it by keeping whichever of 882 local disturbances lowered it, and relaxed its atoms and its period at a fixed area. The glass rearranged on that replacement, with atoms moving by up to 2.1 Å, so a site may have other neighbours than in the InGaZnO₄ stack. It is one model of many possible local structures.", "method": "Plane-wave PAW DFT in our DFT code, with waves that fade out about a cutoff of 510 eV and end at 561, the one k-point (¼, ¼, ¼) and 0.01 eV of Gaussian smearing. The meta-GGA r²SCAN and the screened hybrid HSE06 each relaxed all the atoms, at a fixed lattice. The learned potential PET-MAD, which knows no charge, relaxed 120 starts near this site and proposed 32 forms. Rough neutral single points, and then the relaxed states' orbitals, suggested which charges could be stable with the Fermi level between about -0.1 and 3.9 eV on HSE06's scale below. No charge past ±4 was tried, nor past ±2 in a cell that differs from the clean one only by an O atom or an added H. r²SCAN relaxed the likeliest forms, and some that were built by rule, with the charge +3, +2, +1 or 0. In each charge that it held, it also relaxed any new form among the lowest two that another learned potential found from those forms and 32 or more distortions. That search had two rounds, whose starts and forms are counted together, repeats included. The second had more and other distortions, and handed up to twice as many forms to r²SCAN. HSE06 relaxed the lowest of them and further starts, with the charge +3, +2 or +1. Each charge's lowest state was then solved again, in every functional, with a free spin and a search for lower electronic states. A charge counts only if it stays at the defect. Its periodic images are removed by this study's own solution of Komsa and Pasquarello's model, with a Gaussian charge and a fitted dipole between layers of calculated permittivity, lined up at the far atoms. As a check, HSE06 relaxed each state again in a cell of twice the area, without that search. A layer's band edges are calculated apart, in the same functional on a k-mesh, and lined up by the potential at its inner atoms. They are the bulk material's, and lack a thin layer's confinement, though a monolayer's are those of the lone sheet. A crystal's have r²SCAN's shift from spin–orbit coupling, which nothing else has, and a glass's lie in the tails of its bands. No energy has vibrations or temperature.", "known_errors": "Against 10 measured levels of dangling bonds at Si and SiC under SiO₂, HSE06 was 0.58 eV off on average (28% of the gap). That failed our check, as it did no better between like cases than predicting no change. On Si its +1/0 levels were on average 0.31 eV too low (28%), and its 0/−1 levels 0.13 eV too high (12%). On SiC those of a C adatom over a second-layer C, which may not be the measured centre, were 2.01 eV too high (62%). Against 46 measured levels of main-group defects in bulk crystals, placed in the middle of such stacks' channels, HSE06 gave a value for 43, and was 0.13 eV off on average (7% of the gap). That missed our marks, but beat predicting no change between like cases. Against 24 measured levels of transition metals placed likewise, HSE06 was 0.18 eV off on average (13% of the gap). That passed our check. Against 9 measured levels in insulators, which are less surely assigned, HSE06 gave a value for 7, and was 0.54 eV off on average (8% of the insulator's calculated gap), mostly too low. That missed our marks, but beat predicting no change between like cases. Against 36 measured valence offsets at insulators, HSE06 was 0.73 eV off on average (36% of their size), mostly too low. That missed our marks, but beat predicting no change between like cases. HSE06's isotropic hyperfine couplings were a median of 22% from 9 measured ones. That missed our marks, but beat predicting no change between like cases. A 4×4 k-mesh moved r²SCAN's formation energies of seven defects by up to 0.03 eV (about 1%) in a stack on Si that is 12 Å wide, and a Si vacancy's by 0.18 eV (about 5%) in one of 11 Å. The search for forms had one round unless the method says two, and it can miss a lower one, above all in a glass. After one round, a harder search put some charge over 0.1 eV lower in r²SCAN in 18 of 70 random defects, by 0.55 eV on average (19% of those formation energies) and up to 1.3. After two, a third round did so in 8 of 50 others, by 0.47 eV on average (23% of those formation energies) and up to 1.0. A state with fewer than two unpaired electrons had our DFT code's light search for lower electronic states, and its standard one lowered none of 180 such states. In 139 defects, VASP's r²SCAN levels on the same structures differed by 0.02 eV on average (0.8% of the first layer's HSE06 gap).", "notes": ["In HSE06 these atoms have left their sites in the clean stack, by up to 2.0 Å: in charge +3 and +2, In25. The energies and levels of such a charge include that rearrangement.", "In charge +1 the atoms ended in different forms in HSE06 and r²SCAN, so part of their difference is one of structure.", "In HSE06's charge +3 and +2 the added atom has pushed one of the stack's own over 2 Å away. The place given is the added atom's, and the trap may lie several Å from it.", "A cell of twice the area moves HSE06's energy of charge +3 by +0.39 eV and +2 by +0.22 eV, so the values aren't converged to better than that.", "The defect may have further levels in its own layer's wider gap, since a charge whose orbital lies in the bands of amorphous In₃GaZn₂O₈ can't be kept on it here.", "A level within about 1 eV of an edge of amorphous Al₂O₃ may be that of a carrier which the glass traps by itself, beside the defect.", "In charge +3 it lies 1.1 Å into the amorphous Al₂O₃ from interface 1, amorphous In₃GaZn₂O₈ under amorphous Al₂O₃.", "In charge +2 it lies 1.1 Å into the amorphous Al₂O₃ from interface 1, amorphous In₃GaZn₂O₈ under amorphous Al₂O₃.", "In HSE06 the valence band of amorphous Al₂O₃ reaches into the gap of amorphous In₃GaZn₂O₈, to 0.06 eV, so a level or a Fermi level under that lies in that band.", "At a level outside the gap of amorphous In₃GaZn₂O₈, one of the two charges would in time give its carrier to those bands. It stays at the defect here, since this thin cell's gap is wider or its own atoms hold it."], "conventions": "Edges, levels and orbitals count from each functional's own valence edge of amorphous In₃GaZn₂O₈, where that layer comes nearest to the defect. A formation energy has the Fermi level there, and exchanges atoms with fcc Ag. A solid element has its r²SCAN structure, a dense k-mesh, and no spin unless it's Cr, Mn, Fe, Co or Ni. A hybrid's energy for a metal is a doubtful zero, as the program often warned there of an unstable state, and its search lowered Co and Ni by 0.1 to 0.3 eV an atom. Atoms keep their numbers in the clean stack. The near atoms' places count from the defect's centre, with z across the layers. Each is at its periodic image nearest that, so a bond may cross the cell's edge. An IAO charge is an atom's charge in our DFT code's intrinsic atomic orbitals. A distortion includes any shift of whole layers against each other, which so small a cell can exaggerate.", "band_edges_eV": {"HSE06": {"amorphous In₃GaZn₂O₈": {"valence": 0.0, "conduction": 2.26}, "amorphous Al₂O₃": {"valence": 0.06, "conduction": 5.5}}, "HISS": {"amorphous In₃GaZn₂O₈": {"valence": 0.0, "conduction": 3.19}, "amorphous Al₂O₃": {"valence": -0.03, "conduction": 6.48}}, "TASK": {"amorphous In₃GaZn₂O₈": {"valence": 0.0, "conduction": 2.07}, "amorphous Al₂O₃": {"valence": -0.06, "conduction": 6.06}}, "r²SCAN": {"amorphous In₃GaZn₂O₈": {"valence": 0.0, "conduction": 1.18}, "amorphous Al₂O₃": {"valence": 0.04, "conduction": 4.41}}}, "lowest held charges as the Fermi level rises through the gap of amorphous In₃GaZn₂O₈": {"HSE06": ["+2", "+1"], "HISS": ["+3", "+2", "+1"], "TASK": ["+2", "+1"], "r²SCAN": ["+2", "+1"]}, "charge_transition_levels": [{"charges": "+3/+2", "eV": {"HSE06": -0.04, "HISS": 0.18, "TASK": -0.8}, "against amorphous In₃GaZn₂O₈": {"under the valence edge": ["HSE06", "TASK"], "in the gap": ["HISS"]}, "in_HSE06": {"both_charges_can_be_the_lowest": true, "mass_weighted_distortion_angstrom_root_u": 6.3, "note": "The two charges differ in their bonds, so the distortion and any relaxation energy include that rebonding, which may have a barrier.", "from the edges of amorphous In₃GaZn₂O₈, eV": {"over_valence": -0.04, "under_conduction": 2.3}, "from the edges of amorphous Al₂O₃, eV": {"over_valence": -0.1, "under_conduction": 5.54}, "at the fixed atoms of charge +3": {"vertical_level_eV": 1.19, "relaxation_energy_eV": 1.24}, "eV in a cell of twice the area": -0.21}}, {"charges": "+2/+1", "eV": {"HSE06": 0.72, "HISS": 1.08, "TASK": 0.18, "r²SCAN": 0.21}, "against amorphous In₃GaZn₂O₈": {"in the gap": ["HSE06", "HISS", "TASK", "r²SCAN"]}, "in_HSE06": {"both_charges_can_be_the_lowest": true, "mass_weighted_distortion_angstrom_root_u": 27.2, "note": "The two charges differ in their bonds, so the distortion and any relaxation energy include that rebonding, which may have a barrier.", "from the edges of amorphous In₃GaZn₂O₈, eV": {"over_valence": 0.72, "under_conduction": 1.54}, "from the edges of amorphous Al₂O₃, eV": {"over_valence": 0.66, "under_conduction": 4.77}, "at the fixed atoms of charge +2": {"vertical_level_eV": 2.2, "relaxation_energy_eV": 1.48}, "eV in a cell of twice the area": 0.53}}], "U = E(q+1) + E(q−1) − 2E(q), in eV, by q": {"+2": {"HSE06": 0.76, "HISS": 0.91, "TASK": 0.98}}, "charge_states": [{"charge": "+3", "formation_energy_eV": {"HSE06": -0.59, "HISS": -1.75}, "in_HSE06": {"net_spin_moment_mu_B": 0, "atoms": [{"atom": "Ag271", "bonds_angstrom": {"O229": 1.95, "O106": 1.983, "O122": 2.09, "O134": 2.246}, "bond_angles_degrees": [81.4, 91.7, 93.1, 93.8, 158.8, 174.4], "iao_charge": 1.41}, {"atom": "In25", "bonds_angstrom": {"O117": 2.047, "O264": 2.119, "O70": 2.157, "O225": 2.172, "O106": 2.302}, "iao_charge": 1.2, "iao_charge_in_the_clean_stack": 1.31}, {"atom": "O122", "bonds_angstrom": {"Al178": 1.807, "Al183": 1.812, "Ag271": 2.09}, "bond_angles_degrees": [101.5, 111.8, 120.3], "iao_charge": -0.84, "iao_charge_in_the_clean_stack": -0.89}, {"atom": "O229", "bonds_angstrom": {"Al171": 1.81, "Ag271": 1.95, "Al172": 2.002}, "bond_angles_degrees": [92.5, 94.1, 126.0], "iao_charge": -0.76, "iao_charge_in_the_clean_stack": -0.86}, {"atom": "In36", "bonds_angstrom": {"O75": 2.064, "O245": 2.086, "O206": 2.125, "O224": 2.177, "O261": 2.253}, "iao_charge": 1.14, "iao_charge_in_the_clean_stack": 1.15}, {"atom": "O70", "bonds_angstrom": {"In25": 2.157, "Zn43": 2.194, "In31": 2.205, "In39": 2.25}, "bond_angles_degrees": [96.2, 96.3, 108.5, 111.7, 117.1, 121.9], "iao_charge": -0.89, "iao_charge_in_the_clean_stack": -0.93}, {"atom": "Zn44", "bonds_angstrom": {"O138": 1.895, "O193": 1.902, "O74": 2.038, "O104": 2.139}, "bond_angles_degrees": [88.9, 91.6, 93.2, 104.3, 110.6, 151.7], "iao_charge": 1.52, "iao_charge_in_the_clean_stack": 1.52}, {"atom": "O264", "bonds_angstrom": {"Al178": 1.798, "In25": 2.119, "In14": 2.216}, "bond_angles_degrees": [99.8, 111.2, 123.5], "iao_charge": -0.88, "iao_charge_in_the_clean_stack": -1.0}], "new_bonds_angstrom": {"In25–O70": 2.16, "In25–O264": 2.12, "In31–O218": 2.39, "Zn44–O104": 2.14, "O106–Ag271": 1.98, "O122–Ag271": 2.09, "O134–Ag271": 2.25, "O229–Ag271": 1.95}, "broken_bonds_angstrom": {"In25–O122": 3.34, "In25–O229": 4.5, "In36–O70": 3.36, "Zn44–O264": 2.61}, "largest_move_of_a_host_atom_angstrom": {"within 5 Å": 2.06, "beyond": 0.47}, "localised_orbitals": [{"eV": 0.69, "spin": "both", "filling": 0.0, "share_on_the_near_atoms": 0.91, "largest_shares": {"Ag271": 0.39, "O229": 0.16, "O122": 0.13, "O106": 0.1}}], "included_correction_for_periodic_images_eV": 0.34, "near_atoms_angstrom": {"O133": [1.24, -1.54, -0.03], "O229": [0.38, 1.97, 0.11], "O122": [-2.08, 0.45, -0.11], "Al146": [-0.26, -2.24, -0.76], "Ag271": [-1.09, 1.95, -1.17], "O220": [-0.66, 0.73, 2.54], "Al183": [-2.07, 1.12, 1.57], "O225": [-0.69, -1.5, -2.41], "Al186": [1.8, -1.57, 1.74], "Al168": [2.83, -0.73, -0.62], "O61": [3.0, 0.91, -0.03], "O213": [0.16, -2.06, 2.4], "O200": [1.82, 0.05, 2.6], "Al188": [0.9, 1.68, 2.65], "O83": [2.28, -0.4, -2.33], "Al172": [2.28, 2.48, -0.28], "Al171": [-0.07, 3.61, 0.73], "O117": [-0.05, 1.3, -3.51], "Al178": [-3.73, -0.09, -0.61], "In25": [-1.73, 0.13, -3.41], "O264": [-3.36, -0.62, -2.28], "O106": [-2.52, 2.11, -2.54], "O134": [-0.62, 4.02, -1.92], "In14": [-2.9, -2.79, -2.36], "O70": [-2.05, 0.89, -5.4], "In31": [-0.72, 2.63, -5.22], "O138": [-3.86, -2.65, -4.15], "O193": [-4.8, 0.91, -4.22], "Zn44": [-4.61, -0.95, -4.54], "In39": [-0.75, -0.27, -6.83], "O74": [4.57, -1.79, -4.96], "Zn43": [-4.1, 1.48, -5.92], "O104": [-4.13, -1.08, -6.62], "O206": [-0.74, 3.5, -7.23], "O261": [-1.77, 0.48, -8.43], "In36": [-2.39, 2.64, -8.25], "O245": [-4.1, 1.52, -7.85], "O224": [-3.28, 4.61, -8.03], "O75": [-1.91, 2.76, -10.25]}}, "change of HSE06's formation energy in a cell of twice the area, eV": 0.39}, {"charge": "+2", "formation_energy_eV": {"HSE06": -0.63, "HISS": -1.58, "r²SCAN": 0.64}, "in_HSE06": {"net_spin_moment_mu_B": 1, "atoms": [{"atom": "Ag271", "bonds_angstrom": {"O229": 2.069, "O106": 2.13, "O122": 2.164}, "bond_angles_degrees": [93.5, 95.6, 163.1], "iao_charge": 1.18}, {"atom": "In25", "bonds_angstrom": {"O117": 2.048, "O264": 2.134, "O70": 2.181, "O225": 2.188, "O106": 2.208}, "iao_charge": 1.18, "iao_charge_in_the_clean_stack": 1.31}, {"atom": "O122", "bonds_angstrom": {"Al178": 1.768, "Al183": 1.77, "Ag271": 2.164}, "bond_angles_degrees": [99.4, 115.7, 118.8], "iao_charge": -0.9, "iao_charge_in_the_clean_stack": -0.89}, {"atom": "O229", "bonds_angstrom": {"Al171": 1.807, "Al172": 1.915, "Ag271": 2.069, "Al188": 2.219}, "bond_angles_degrees": [86.3, 90.6, 96.2, 99.8, 117.2, 143.0], "iao_charge": -0.84, "iao_charge_in_the_clean_stack": -0.86}, {"atom": "In36", "bonds_angstrom": {"O75": 2.066, "O245": 2.086, "O206": 2.122, "O224": 2.179, "O261": 2.258}, "iao_charge": 1.14, "iao_charge_in_the_clean_stack": 1.15}, {"atom": "O70", "bonds_angstrom": {"Zn43": 2.15, "In25": 2.181, "In31": 2.214, "In39": 2.223}, "bond_angles_degrees": [94.8, 96.8, 108.6, 112.6, 115.9, 122.9], "iao_charge": -0.9, "iao_charge_in_the_clean_stack": -0.93}, {"atom": "Zn44", "bonds_angstrom": {"O138": 1.899, "O193": 1.901, "O74": 2.039, "O104": 2.212}, "bond_angles_degrees": [87.2, 90.4, 90.8, 101.9, 111.4, 154.8], "iao_charge": 1.51, "iao_charge_in_the_clean_stack": 1.52}, {"atom": "O264", "bonds_angstrom": {"Al178": 1.803, "In25": 2.134, "In14": 2.209}, "bond_angles_degrees": [101.6, 111.5, 121.7], "iao_charge": -0.88, "iao_charge_in_the_clean_stack": -1.0}], "new_bonds_angstrom": {"In25–O70": 2.18, "In25–O264": 2.13, "In31–O218": 2.45, "Zn44–O104": 2.21, "O106–Ag271": 2.13, "O122–Ag271": 2.16, "Al170–O222": 2.27, "Al188–O229": 2.22, "O229–Ag271": 2.07}, "broken_bonds_angstrom": {"In25–O122": 3.42, "In25–O229": 4.71, "In36–O70": 3.33, "Zn44–O264": 2.51, "O97–Al187": 2.48, "Al165–O222": 2.76}, "largest_move_of_a_host_atom_angstrom": {"within 5 Å": 2.05, "beyond": 0.5}, "hirshfeld_spins": {"Ag271": 0.46, "O122": 0.16, "O229": 0.16, "O106": 0.09}, "hyperfine_couplings_MHz": [{"atom": "Ag271", "isotope": "Ag-107", "isotropic": 70.7, "principal_values": [23.3, 59.8, 129.1]}, {"atom": "O122", "isotope": "O-17", "isotropic": -51.7, "principal_values": [-110.8, -22.4, -21.9]}, {"atom": "O229", "isotope": "O-17", "isotropic": -44.0, "principal_values": [-103.5, -14.3, -14.1]}, {"atom": "O106", "isotope": "O-17", "isotropic": -40.8, "principal_values": [-74.0, -24.2, -24.2]}], "localised_orbitals": [{"eV": 1.49, "spin": "down", "filling": 0.0, "share_on_the_near_atoms": 0.92, "largest_shares": {"Ag271": 0.47, "O122": 0.15, "O229": 0.14, "O106": 0.08}}], "included_correction_for_periodic_images_eV": 0.08, "near_atoms_angstrom": {"O133": [1.23, -1.52, -0.03], "O229": [0.52, 1.89, 0.34], "O122": [-2.15, 0.28, -0.02], "Ag271": [-0.92, 1.67, -1.13], "Al146": [-0.27, -2.23, -0.76], "O220": [-0.7, 0.72, 2.56], "Al183": [-2.11, 1.07, 1.57], "O225": [-0.68, -1.48, -2.39], "Al186": [1.79, -1.58, 1.73], "Al168": [2.83, -0.72, -0.62], "Al188": [0.88, 1.66, 2.52], "O200": [1.81, 0.05, 2.57], "O213": [0.15, -2.07, 2.41], "O61": [3.06, 0.91, -0.03], "O83": [2.29, -0.38, -2.32], "Al172": [2.26, 2.46, -0.22], "Al171": [-0.11, 3.54, 0.73], "Al178": [-3.76, -0.12, -0.63], "O117": [-0.01, 1.22, -3.63], "In25": [-1.74, 0.15, -3.41], "O106": [-2.44, 2.06, -2.57], "O264": [-3.38, -0.67, -2.31], "In14": [-2.92, -2.83, -2.37], "In31": [-0.72, 2.63, -5.21], "O70": [-2.05, 0.88, -5.44], "O138": [-3.87, -2.65, -4.18], "O193": [-4.78, 0.95, -4.21], "Zn44": [-4.62, -0.93, -4.47], "In39": [-0.75, -0.27, -6.82], "O74": [4.58, -1.77, -4.95], "Zn43": [-4.07, 1.45, -5.93], "O104": [-4.11, -1.05, -6.62], "O206": [-0.72, 3.51, -7.22], "O261": [-1.75, 0.48, -8.45], "In36": [-2.36, 2.64, -8.25], "O245": [-4.08, 1.52, -7.87], "O224": [-3.27, 4.61, -8.04], "O75": [-1.91, 2.77, -10.26]}}, "change of HSE06's formation energy in a cell of twice the area, eV": 0.22, "higher_forms_without_the_electronic_search": {"HSE06": [{"eV_higher": 0.07, "net_spin_moment_mu_B": 1, "new_bonds_angstrom": {"In25–O70": 2.21, "In25–O264": 2.11, "Zn44–O104": 2.21, "O122–Ag271": 2.17, "Al188–O229": 2.2, "O225–Ag271": 2.24, "O229–Ag271": 2.02}, "broken_bonds_angstrom": {"In25–O122": 3.39, "In25–O229": 4.62, "In36–O70": 3.26, "Zn44–O264": 2.55}}], "r²SCAN": [{"eV_higher": 0.12, "net_spin_moment_mu_B": 1, "new_bonds_angstrom": {"In25–O70": 2.22, "In25–O264": 2.13, "In25–Ag271": 2.89, "Zn44–O104": 2.23, "O122–Ag271": 2.21, "Al170–O222": 2.21, "Al188–O229": 2.16, "O225–Ag271": 2.28, "O229–Ag271": 2.06}, "broken_bonds_angstrom": {"In25–O122": 3.38, "In25–O229": 4.66, "In36–O70": 3.27, "Zn44–O264": 2.47, "O97–Al187": 2.42, "Al165–O222": 2.74}}]}}, {"charge": "+1", "formation_energy_eV": {"HSE06": 0.1, "HISS": -0.49, "r²SCAN": 0.84}, "in_HSE06": {"net_spin_moment_mu_B": 0, "atoms": [{"atom": "Ag271", "bonds_angstrom": {"O229": 2.084, "O133": 2.186, "O122": 2.26, "Al146": 2.556, "In25": 2.784}, "iao_charge": 0.88}, {"atom": "In25", "bonds_angstrom": {"O106": 2.035, "O117": 2.059, "O225": 2.133, "O264": 2.165, "O122": 2.335, "Ag271": 2.784}, "iao_charge": 1.23, "iao_charge_in_the_clean_stack": 1.31}, {"atom": "O229", "bonds_angstrom": {"Al171": 1.761, "Al172": 1.864, "Al188": 2.032, "Ag271": 2.084}, "bond_angles_degrees": [92.7, 98.3, 100.4, 105.0, 117.6, 135.6], "iao_charge": -0.93, "iao_charge_in_the_clean_stack": -0.86}, {"atom": "Zn44", "bonds_angstrom": {"O138": 1.891, "O193": 1.898, "O74": 2.109, "O104": 2.207}, "bond_angles_degrees": [85.8, 87.7, 92.3, 102.7, 106.4, 159.9], "iao_charge": 1.51, "iao_charge_in_the_clean_stack": 1.52}, {"atom": "O264", "bonds_angstrom": {"Al178": 1.788, "In14": 2.162, "In25": 2.165}, "bond_angles_degrees": [97.5, 108.3, 114.5], "iao_charge": -0.91, "iao_charge_in_the_clean_stack": -1.0}], "new_bonds_angstrom": {"In25–O264": 2.16, "In25–Ag271": 2.78, "Zn44–O104": 2.21, "O122–Ag271": 2.26, "O133–Ag271": 2.19, "Al146–Ag271": 2.56, "Al188–O229": 2.03, "O229–Ag271": 2.08}, "broken_bonds_angstrom": {"In25–O229": 3.78, "Zn44–O264": 2.52}, "largest_move_of_a_host_atom_angstrom": {"within 5 Å": 0.99, "beyond": 0.36}, "included_correction_for_periodic_images_eV": 0.02, "near_atoms_angstrom": {"Ag271": [0.0, 0.0, 0.0], "O229": [0.62, 1.94, 0.42], "O133": [1.39, -1.69, -0.01], "O122": [-2.23, 0.33, -0.11], "Al146": [-0.19, -2.45, -0.69], "O220": [-0.7, 0.72, 2.45], "O225": [-0.57, -1.52, -2.2], "In25": [-1.48, 0.41, -2.32], "Al183": [-2.15, 1.12, 1.49], "Al186": [1.9, -1.58, 1.79], "Al168": [2.95, -0.72, -0.61], "Al188": [0.91, 1.74, 2.42], "O200": [1.83, 0.09, 2.54], "O213": [0.2, -2.03, 2.38], "O61": [3.08, 0.92, 0.0], "O83": [2.29, -0.36, -2.27], "Al172": [2.28, 2.48, -0.25], "Al171": [-0.17, 3.51, 0.61], "O117": [-0.1, 1.02, -3.71], "Al178": [-3.88, -0.12, -0.62], "O264": [-3.35, -0.69, -2.24], "O106": [-2.48, 2.16, -2.6], "In14": [-2.9, -2.8, -2.34], "O138": [-3.91, -2.69, -4.11], "Zn44": [-4.51, -0.93, -4.46], "O193": [-4.78, 0.93, -4.24], "O74": [4.61, -1.76, -4.95], "O104": [-4.05, -1.11, -6.61]}}, "change of HSE06's formation energy in a cell of twice the area, eV": 0.03, "higher_forms_without_the_electronic_search": {"HSE06": [{"eV_higher": 0.16, "net_spin_moment_mu_B": 0, "new_bonds_angstrom": {"Ga8–Ag271": 3.05, "In25–O70": 2.28, "In25–O264": 2.14, "In25–Ag271": 2.76, "O122–Ag271": 2.26, "Al170–O222": 2.26, "Al188–O229": 1.98, "O225–Ag271": 2.48, "O229–Ag271": 2.14}, "broken_bonds_angstrom": {"In25–O122": 3.27, "In25–O229": 4.69, "In36–O70": 3.3, "O97–Al187": 2.51, "Al165–O222": 2.77}}], "r²SCAN": [{"eV_higher": 0.27, "net_spin_moment_mu_B": 0, "new_bonds_angstrom": {"In25–O264": 2.18, "In25–Ag271": 2.65, "Zn44–O104": 2.28, "O106–Ag271": 2.34, "O134–Ag271": 2.46, "Al171–O239": 2.03, "Al188–O229": 1.95, "O205–Ag271": 2.37, "O229–Ag271": 2.2}, "broken_bonds_angstrom": {"In25–O229": 3.98, "O82–Al176": 2.75, "O97–Al187": 2.49, "Al165–O222": 2.76, "Al171–O205": 3.28, "Al176–O228": 2.93}}, {"eV_higher": 0.69, "net_spin_moment_mu_B": 0, "new_bonds_angstrom": {"Ga11–O264": 2.15, "In25–Ag271": 2.71, "Zn44–O104": 2.14, "O106–Ag271": 2.14, "O134–Al171": 2.02, "Al171–Ag271": 2.82, "O205–Ag271": 2.13, "O215–Ag271": 2.52}, "broken_bonds_angstrom": {"Zn44–O264": 2.6, "O134–Al179": 2.98, "Al171–O205": 2.9}}, {"eV_higher": 0.81, "net_spin_moment_mu_B": 0, "new_bonds_angstrom": {"In25–Ag271": 2.73, "O106–Ag271": 2.15, "Al171–Ag271": 2.92, "O205–Ag271": 2.14, "O215–Ag271": 2.48}, "broken_bonds_angstrom": {"O82–Al176": 2.4, "Al171–O205": 2.77, "Al176–O228": 2.41}}]}}], "charges_tried_and_not_held": {"r²SCAN": {"+3": "a hole lay in the stack's own filled states, wholly or in part", "0": "an electron lay in the stack's own empty states, wholly or in part"}}, "agreement_of_the_functionals": {"formation_energies_of_one_sign": "1 of 3"}, "run_times": ["r²SCAN relaxation in our DFT code (270 atoms): 64 s on 16 vCPUs (AMD EPYC).", "search of the defect's forms with the learned potential PET-MAD, 2 runs (271 atoms): 595 to 713 s each on 16 vCPUs (AMD EPYC).", "r²SCAN single point with a search for lower states in our DFT code (270 atoms): 129 s on 16 vCPUs (AMD EPYC).", "r²SCAN rough single points on the proposed forms in our DFT code, 7 runs (271 atoms): 129 to 174 s each on 16 vCPUs (AMD EPYC 9755, Intel Xeon 6975P-C).", "r²SCAN relaxation in our DFT code, 19 runs (270 to 271 atoms): 14 to 28 s each on one H100.", "relaxations with a learned potential, and not DFT, 4 runs (271 atoms): 10 to 21 s each on one shared H100.", "r²SCAN single point with a search for lower states in our DFT code, 2 runs (271 atoms): 17 to 20 s each on one H100.", "HSE06 relaxation in our DFT code, 2 runs (270 to 540 atoms): 25 to 32 s each on one H200.", "HSE06 single point with a search for lower states in our DFT code (270 atoms): 598 s on 32 vCPUs (AMD EPYC).", "HSE06 relaxation in our DFT code, 8 runs (271 to 541 atoms): 19 to 96 s each on one H100.", "HSE06 single point with a search for lower states in our DFT code, 5 runs (271 atoms): 40 to 52 s each on one H100.", "HISS single point with a search for lower states in our DFT code, 3 runs (271 atoms): 56 to 66 s each on one H100.", "HISS single point with a search for lower states in our DFT code (270 atoms): 909 s on 32 vCPUs (Intel Xeon).", "TASK single point with a search for lower states in our DFT code, 3 runs (271 atoms): 16 to 27 s each on one H100.", "TASK single point with a search for lower states in our DFT code (270 atoms): 136 s on 16 vCPUs (AMD EPYC)."]}